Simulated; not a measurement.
{"series": "Core levels after adsorption of tBuCOOH on hydroxylated amorphous oxides", "what_changes": "the oxide", "about": "These values are gathered from the members' own records, and the series may have further members that aren't given here. A pair of members is compared in the methods that have both. The methods disagree on it if two put it in opposite orders, each by more than any stated margin, and it's otherwise too close to tell if one is within that margin. Signs are counted likewise. A percentage is null where the mean size is within the margin. Agreement between methods doesn't show that they're right.", "quantities": [{"quantity": "O 1s binding energy from the clean face's vacuum level, in eV", "methods_and_checks": ["Plane-wave PAW DFT in VASP 6.6.1, as the difference of total energies with and without a core hole, corrected on a surface for the hole's periodic images. Each functional takes the same structure, which r²SCAN+rVV10 in our DFT code relaxed, mostly from a learned potential's proposal. Each element's binding energies are tied to one measured line, so the functionals' agreement on their size shows little, and it's their changes between members that test them. The runs have a frozen core, and on our test molecules r²SCAN's 2p shifts of Al, Si, P and S were on average 6 to 7% larger than all-electron PySCF's, by up to 0.6 eV, and some metals' were off by as large a share or more. A small shift whose initial- and final-state parts nearly cancel can be off by a larger one. A member with unlike atoms of an element gives the sort that its note names. Unless the quantity names an element, that atom can be of another element from one member to the next, as the one that binds comes first. Outside metals each face has its own zero, its vacuum level, so a change of binding energy between faces includes that of their potentials, and spectra wouldn't show it as it stands. Members can differ in their site and coverage, and their own records have the known errors."], "members": [{"member": "amorphous Al₂O₃ with 7.2 OH per nm²", "note": "1s of O in tBuCOOH, bonded to C, and to Al of the surface", "r²SCAN": 538.31, "HSE06": 538.33, "PBEsol": 538.29}, {"member": "amorphous SiO₂ with 4.1 OH per nm²", "note": "1s of O in tBuCOOH (which has no bond to the surface), bonded to H and C; its sort is unchecked against measurements", "r²SCAN": 539.46, "HSE06": 539.48, "PBEsol": 539.4}, {"member": "amorphous HfO₂ with 6.7 OH per nm²", "note": "1s of O in tBuCOOH, bonded to C, and to Hf of the surface; its sort is unchecked against measurements", "r²SCAN": 537.09, "HSE06": 537.09, "PBEsol": 537.06}]}, {"quantity": "shift from free tBuCOOH's O bonded to C, in eV", "methods_and_checks": ["Plane-wave PAW DFT in VASP 6.6.1, as the difference of total energies with and without a core hole, corrected on a surface for the hole's periodic images. Each functional takes the same structure, which r²SCAN+rVV10 in our DFT code relaxed, mostly from a learned potential's proposal. Each element's binding energies are tied to one measured line, so the functionals' agreement on their size shows little, and it's their changes between members that test them. The runs have a frozen core, and on our test molecules r²SCAN's 2p shifts of Al, Si, P and S were on average 6 to 7% larger than all-electron PySCF's, by up to 0.6 eV, and some metals' were off by as large a share or more. A small shift whose initial- and final-state parts nearly cancel can be off by a larger one. A member with unlike atoms of an element gives the sort that its note names. Unless the quantity names an element, that atom can be of another element from one member to the next, as the one that binds comes first. Outside metals each face has its own zero, its vacuum level, so a change of binding energy between faces includes that of their potentials, and spectra wouldn't show it as it stands. Members can differ in their site and coverage, and their own records have the known errors."], "members": [{"member": "amorphous Al₂O₃ with 7.2 OH per nm²", "note": "1s of O in tBuCOOH, bonded to C, and to Al of the surface; counted from free tBuCOOH's O bonded to C", "r²SCAN": 0.47, "HSE06": 0.49, "PBEsol": 0.38}, {"member": "amorphous SiO₂ with 4.1 OH per nm²", "note": "1s of O in tBuCOOH (which has no bond to the surface), bonded to C; counted from free tBuCOOH's O bonded to C; its sort is unchecked against measurements", "r²SCAN": 0.27, "HSE06": 0.25, "PBEsol": 0.23}, {"member": "amorphous HfO₂ with 6.7 OH per nm²", "note": "1s of O in tBuCOOH, bonded to C, and to Hf of the surface; counted from free tBuCOOH's O bonded to C; its sort is unchecked against measurements", "r²SCAN": -0.75, "HSE06": -0.75, "PBEsol": -0.85}], "agreement": {"margin": 0.1, "all methods": {"on_each_member's_sign": {"agree": 3, "disagree": 0}, "on_each_pair's_order": {"agree": 3, "disagree": 0}}, "HSE06 against r²SCAN": {"on_each_member's_sign": {"agree": 3, "disagree": 0}, "on_each_pair's_order": {"agree": 3, "disagree": 0}, "mean_difference": 0.0, "mean_absolute_difference_as_percent_of_the_mean_size": 2.7, "mean_absolute_difference_in_changes_between_members_as_percent_of_their_mean_size": 3.3}, "PBEsol against r²SCAN": {"on_each_member's_sign": {"agree": 3, "disagree": 0}, "on_each_pair's_order": {"agree": 3, "disagree": 0}, "mean_difference": -0.0767, "mean_absolute_difference_as_percent_of_the_mean_size": 15.4, "mean_absolute_difference_in_changes_between_members_as_percent_of_their_mean_size": 4.9}}}, {"quantity": "C 1s binding energy from the clean face's vacuum level, in eV", "methods_and_checks": ["Plane-wave PAW DFT in VASP 6.6.1, as the difference of total energies with and without a core hole, corrected on a surface for the hole's periodic images. Each functional takes the same structure, which r²SCAN+rVV10 in our DFT code relaxed, mostly from a learned potential's proposal. Each element's binding energies are tied to one measured line, so the functionals' agreement on their size shows little, and it's their changes between members that test them. The runs have a frozen core, and on our test molecules r²SCAN's 2p shifts of Al, Si, P and S were on average 6 to 7% larger than all-electron PySCF's, by up to 0.6 eV, and some metals' were off by as large a share or more. A small shift whose initial- and final-state parts nearly cancel can be off by a larger one. A member with unlike atoms of an element gives the sort that its note names. Unless the quantity names an element, that atom can be of another element from one member to the next, as the one that binds comes first. Outside metals each face has its own zero, its vacuum level, so a change of binding energy between faces includes that of their potentials, and spectra wouldn't show it as it stands. Members can differ in their site and coverage, and their own records have the known errors."], "members": [{"member": "amorphous Al₂O₃ with 7.2 OH per nm²", "note": "1s of C in tBuCOOH, bonded to 2 O and C; its own record has a doubt. Its energy was slow to settle, probably as electrons drifted into a level that the hole pulls down, so every functional's value may include some or all of that transfer. Its values, but for PBEsol's, are from a second start, which stops sooner, with less transfer of electrons, and where a transfer is real the first may be the better.", "HSE06": 295.06, "PBEsol": 294.48}, {"member": "amorphous SiO₂ with 4.1 OH per nm²", "note": "1s of C in tBuCOOH (which has no bond to the surface), bonded to 2 O and C; its own record has a doubt; its sort is unchecked against measurements. Its energy was slow to settle, probably as electrons drifted into a level that the hole pulls down, so every functional's value may include some or all of that transfer.", "HSE06": 294.99, "PBEsol": 294.56}, {"member": "amorphous HfO₂ with 6.7 OH per nm²", "note": "1s of C in tBuCOOH, bonded to 2 O and C; its own record has a doubt; its sort is unchecked against measurements. Its energy was slow to settle, probably as electrons drifted into a level that the hole pulls down, so every functional's value may include some or all of that transfer.", "HSE06": 293.92, "PBEsol": 293.34}]}, {"quantity": "shift from free tBuCOOH's C bonded to 2 O and C, in eV", "methods_and_checks": ["Plane-wave PAW DFT in VASP 6.6.1, as the difference of total energies with and without a core hole, corrected on a surface for the hole's periodic images. Each functional takes the same structure, which r²SCAN+rVV10 in our DFT code relaxed, mostly from a learned potential's proposal. Each element's binding energies are tied to one measured line, so the functionals' agreement on their size shows little, and it's their changes between members that test them. The runs have a frozen core, and on our test molecules r²SCAN's 2p shifts of Al, Si, P and S were on average 6 to 7% larger than all-electron PySCF's, by up to 0.6 eV, and some metals' were off by as large a share or more. A small shift whose initial- and final-state parts nearly cancel can be off by a larger one. A member with unlike atoms of an element gives the sort that its note names. Unless the quantity names an element, that atom can be of another element from one member to the next, as the one that binds comes first. Outside metals each face has its own zero, its vacuum level, so a change of binding energy between faces includes that of their potentials, and spectra wouldn't show it as it stands. Members can differ in their site and coverage, and their own records have the known errors."], "members": [{"member": "amorphous Al₂O₃ with 7.2 OH per nm²", "note": "1s of C in tBuCOOH, bonded to 2 O and C; counted from free tBuCOOH's C bonded to 2 O and C; its own record has a doubt. Its energy was slow to settle, probably as electrons drifted into a level that the hole pulls down, so every functional's value may include some or all of that transfer. Its values, but for PBEsol's, are from a second start, which stops sooner, with less transfer of electrons, and where a transfer is real the first may be the better.", "HSE06": 0.23, "PBEsol": -0.02}, {"member": "amorphous SiO₂ with 4.1 OH per nm²", "note": "1s of C in tBuCOOH (which has no bond to the surface), bonded to 2 O and C; counted from free tBuCOOH's C bonded to 2 O and C; its own record has a doubt; its sort is unchecked against measurements. Its energy was slow to settle, probably as electrons drifted into a level that the hole pulls down, so every functional's value may include some or all of that transfer.", "HSE06": 0.16, "PBEsol": 0.05}, {"member": "amorphous HfO₂ with 6.7 OH per nm²", "note": "1s of C in tBuCOOH, bonded to 2 O and C; counted from free tBuCOOH's C bonded to 2 O and C; its own record has a doubt; its sort is unchecked against measurements. Its energy was slow to settle, probably as electrons drifted into a level that the hole pulls down, so every functional's value may include some or all of that transfer.", "HSE06": -0.91, "PBEsol": -1.17}]}, {"quantity": "shift from free tBuCOOH's O bonded to H and C, in eV", "methods_and_checks": ["Plane-wave PAW DFT in VASP 6.6.1, as the difference of total energies with and without a core hole, corrected on a surface for the hole's periodic images. Each functional takes the same structure, which r²SCAN+rVV10 in our DFT code relaxed, mostly from a learned potential's proposal. Each element's binding energies are tied to one measured line, so the functionals' agreement on their size shows little, and it's their changes between members that test them. The runs have a frozen core, and on our test molecules r²SCAN's 2p shifts of Al, Si, P and S were on average 6 to 7% larger than all-electron PySCF's, by up to 0.6 eV, and some metals' were off by as large a share or more. A small shift whose initial- and final-state parts nearly cancel can be off by a larger one. A member with unlike atoms of an element gives the sort that its note names. Unless the quantity names an element, that atom can be of another element from one member to the next, as the one that binds comes first. Outside metals each face has its own zero, its vacuum level, so a change of binding energy between faces includes that of their potentials, and spectra wouldn't show it as it stands. Members can differ in their site and coverage, and their own records have the known errors."], "members": [{"member": "amorphous Al₂O₃ with 7.2 OH per nm²", "note": "1s of O in tBuCOOH, bonded to H and C; counted from free tBuCOOH's O bonded to H and C", "r²SCAN": -0.68, "HSE06": -0.66, "PBEsol": -0.77}, {"member": "amorphous SiO₂ with 4.1 OH per nm²", "note": "1s of O in tBuCOOH (which has no bond to the surface), bonded to H and C; counted from free tBuCOOH's O bonded to H and C; its sort is unchecked against measurements", "r²SCAN": -0.36, "HSE06": -0.36, "PBEsol": -0.43}, {"member": "amorphous HfO₂ with 6.7 OH per nm²", "note": "1s of O in tBuCOOH, bonded to H and C; counted from free tBuCOOH's O bonded to H and C; its sort is unchecked against measurements", "r²SCAN": -1.72, "HSE06": -1.71, "PBEsol": -1.81}], "agreement": {"margin": 0.1, "all methods": {"on_each_member's_sign": {"agree": 3, "disagree": 0}, "on_each_pair's_order": {"agree": 3, "disagree": 0}}, "HSE06 against r²SCAN": {"on_each_member's_sign": {"agree": 3, "disagree": 0}, "on_each_pair's_order": {"agree": 3, "disagree": 0}, "mean_difference": 0.01, "mean_absolute_difference_as_percent_of_the_mean_size": 1.1, "mean_absolute_difference_in_changes_between_members_as_percent_of_their_mean_size": 1.5}, "PBEsol against r²SCAN": {"on_each_member's_sign": {"agree": 3, "disagree": 0}, "on_each_pair's_order": {"agree": 3, "disagree": 0}, "mean_difference": -0.0833, "mean_absolute_difference_as_percent_of_the_mean_size": 9.1, "mean_absolute_difference_in_changes_between_members_as_percent_of_their_mean_size": 1.5}}}, {"quantity": "shift from free tBuCOOH's C bonded to 4 C, in eV", "methods_and_checks": ["Plane-wave PAW DFT in VASP 6.6.1, as the difference of total energies with and without a core hole, corrected on a surface for the hole's periodic images. Each functional takes the same structure, which r²SCAN+rVV10 in our DFT code relaxed, mostly from a learned potential's proposal. Each element's binding energies are tied to one measured line, so the functionals' agreement on their size shows little, and it's their changes between members that test them. The runs have a frozen core, and on our test molecules r²SCAN's 2p shifts of Al, Si, P and S were on average 6 to 7% larger than all-electron PySCF's, by up to 0.6 eV, and some metals' were off by as large a share or more. A small shift whose initial- and final-state parts nearly cancel can be off by a larger one. A member with unlike atoms of an element gives the sort that its note names. Unless the quantity names an element, that atom can be of another element from one member to the next, as the one that binds comes first. Outside metals each face has its own zero, its vacuum level, so a change of binding energy between faces includes that of their potentials, and spectra wouldn't show it as it stands. Members can differ in their site and coverage, and their own records have the known errors."], "members": [{"member": "amorphous Al₂O₃ with 7.2 OH per nm²", "note": "1s of C in tBuCOOH, bonded to 4 C; counted from free tBuCOOH's C bonded to 4 C", "r²SCAN": 0.0, "HSE06": 0.03, "PBEsol": -0.08}, {"member": "amorphous SiO₂ with 4.1 OH per nm²", "note": "1s of C in tBuCOOH (which has no bond to the surface), bonded to 4 C; counted from free tBuCOOH's C bonded to 4 C; its sort is unchecked against measurements", "r²SCAN": -0.33, "HSE06": -0.34, "PBEsol": -0.39}, {"member": "amorphous HfO₂ with 6.7 OH per nm²", "note": "1s of C in tBuCOOH, bonded to 4 C; counted from free tBuCOOH's C bonded to 4 C; its sort is unchecked against measurements", "r²SCAN": -0.76, "HSE06": -0.73, "PBEsol": -0.84}], "agreement": {"margin": 0.1, "all methods": {"on_each_member's_sign": {"agree": 2, "disagree": 0, "too_close_to_tell": 1}, "on_each_pair's_order": {"agree": 3, "disagree": 0}}, "HSE06 against r²SCAN": {"on_each_member's_sign": {"agree": 2, "disagree": 0, "too_close_to_tell": 1}, "on_each_pair's_order": {"agree": 3, "disagree": 0}, "mean_difference": 0.0167, "mean_absolute_difference_as_percent_of_the_mean_size": 6.4, "mean_absolute_difference_in_changes_between_members_as_percent_of_their_mean_size": 5.3}, "PBEsol against r²SCAN": {"on_each_member's_sign": {"agree": 2, "disagree": 0, "too_close_to_tell": 1}, "on_each_pair's_order": {"agree": 3, "disagree": 0}, "mean_difference": -0.0733, "mean_absolute_difference_as_percent_of_the_mean_size": 20.2, "mean_absolute_difference_in_changes_between_members_as_percent_of_their_mean_size": 2.6}}}, {"quantity": "shift from free tBuCOOH's C bonded to 3 H and C, in eV", "methods_and_checks": ["Plane-wave PAW DFT in VASP 6.6.1, as the difference of total energies with and without a core hole, corrected on a surface for the hole's periodic images. Each functional takes the same structure, which r²SCAN+rVV10 in our DFT code relaxed, mostly from a learned potential's proposal. Each element's binding energies are tied to one measured line, so the functionals' agreement on their size shows little, and it's their changes between members that test them. The runs have a frozen core, and on our test molecules r²SCAN's 2p shifts of Al, Si, P and S were on average 6 to 7% larger than all-electron PySCF's, by up to 0.6 eV, and some metals' were off by as large a share or more. A small shift whose initial- and final-state parts nearly cancel can be off by a larger one. A member with unlike atoms of an element gives the sort that its note names. Unless the quantity names an element, that atom can be of another element from one member to the next, as the one that binds comes first. Outside metals each face has its own zero, its vacuum level, so a change of binding energy between faces includes that of their potentials, and spectra wouldn't show it as it stands. Members can differ in their site and coverage, and their own records have the known errors."], "members": [{"member": "amorphous Al₂O₃ with 7.2 OH per nm²", "note": "1s of C in tBuCOOH, bonded to 3 H and C; counted from free tBuCOOH's C bonded to 3 H and C. Of its like atoms that share a line, only the one with the hole gives the shift. They differ in the gas, so a step to another member can include a change of atom.", "r²SCAN": -0.27, "HSE06": -0.24, "PBEsol": -0.36}, {"member": "amorphous SiO₂ with 4.1 OH per nm²", "note": "1s of C in tBuCOOH (which has no bond to the surface), bonded to 3 H and C; counted from free tBuCOOH's C bonded to 3 H and C; its sort is unchecked against measurements. Of its like atoms that share a line, only the one with the hole gives the shift. They differ in the gas, so a step to another member can include a change of atom.", "r²SCAN": -0.58, "HSE06": -0.59, "PBEsol": -0.63}, {"member": "amorphous HfO₂ with 6.7 OH per nm²", "note": "1s of C in tBuCOOH, bonded to 3 H and C; counted from free tBuCOOH's C bonded to 3 H and C; its sort is unchecked against measurements. Of its like atoms that share a line, only the one with the hole gives the shift. They differ in the gas, so a step to another member can include a change of atom.", "r²SCAN": -1.05, "HSE06": -1.02, "PBEsol": -1.15}], "agreement": {"margin": 0.1, "all methods": {"on_each_member's_sign": {"agree": 3, "disagree": 0}, "on_each_pair's_order": {"agree": 3, "disagree": 0}}, "HSE06 against r²SCAN": {"on_each_member's_sign": {"agree": 3, "disagree": 0}, "on_each_pair's_order": {"agree": 3, "disagree": 0}, "mean_difference": 0.0167, "mean_absolute_difference_as_percent_of_the_mean_size": 3.7, "mean_absolute_difference_in_changes_between_members_as_percent_of_their_mean_size": 5.1}, "PBEsol against r²SCAN": {"on_each_member's_sign": {"agree": 3, "disagree": 0}, "on_each_pair's_order": {"agree": 3, "disagree": 0}, "mean_difference": -0.08, "mean_absolute_difference_as_percent_of_the_mean_size": 12.6, "mean_absolute_difference_in_changes_between_members_as_percent_of_their_mean_size": 6.4}}}, {"quantity": "shift from the substrate's own line, of a surface atom that the species has changed, in eV", "methods_and_checks": ["Plane-wave PAW DFT in VASP 6.6.1, as the difference of total energies with and without a core hole, corrected on a surface for the hole's periodic images. Each functional takes the same structure, which r²SCAN+rVV10 in our DFT code relaxed, mostly from a learned potential's proposal. Each element's binding energies are tied to one measured line, so the functionals' agreement on their size shows little, and it's their changes between members that test them. The runs have a frozen core, and on our test molecules r²SCAN's 2p shifts of Al, Si, P and S were on average 6 to 7% larger than all-electron PySCF's, by up to 0.6 eV, and some metals' were off by as large a share or more. A small shift whose initial- and final-state parts nearly cancel can be off by a larger one. A member with unlike atoms of an element gives the sort that its note names. Unless the quantity names an element, that atom can be of another element from one member to the next, as the one that binds comes first. Outside metals each face has its own zero, its vacuum level, so a change of binding energy between faces includes that of their potentials, and spectra wouldn't show it as it stands. Members can differ in their site and coverage, and their own records have the known errors."], "members": [{"member": "amorphous Al₂O₃ with 7.2 OH per nm²", "note": "2p3/2 of surface Al bonded to 5 O, and to O of the species", "r²SCAN": 0.81, "HSE06": 0.84, "PBEsol": 0.77}, {"member": "amorphous HfO₂ with 6.7 OH per nm²", "note": "4f7/2 of surface Hf bonded to 6 O, and to O of the species; its sort is unchecked against measurements", "r²SCAN": 0.34, "HSE06": 0.36, "PBEsol": 0.31}], "agreement": {"margin": 0.1, "all methods": {"on_each_member's_sign": {"agree": 2, "disagree": 0}, "on_each_pair's_order": {"agree": 1, "disagree": 0}}, "HSE06 against r²SCAN": {"on_each_member's_sign": {"agree": 2, "disagree": 0}, "on_each_pair's_order": {"agree": 1, "disagree": 0}, "mean_difference": 0.025, "mean_absolute_difference_as_percent_of_the_mean_size": 4.3, "mean_absolute_difference_in_changes_between_members_as_percent_of_their_mean_size": 2.1}, "PBEsol against r²SCAN": {"on_each_member's_sign": {"agree": 2, "disagree": 0}, "on_each_pair's_order": {"agree": 1, "disagree": 0}, "mean_difference": -0.035, "mean_absolute_difference_as_percent_of_the_mean_size": 6.1, "mean_absolute_difference_in_changes_between_members_as_percent_of_their_mean_size": 2.1}}}]}